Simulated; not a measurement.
{"formula": "KLuGe2O6", "space_group": "C2/c", "property": "Bader charges", "method": {"name": "r²SCAN, with Bader's analysis of the density", "program": "our DFT code", "known_error": "In our tests on over 100 crystals, our DFT code's and VASP's mean charges of an element differed by 0.01 e in the median, and by about 0.3 e at most, in perchlorates, where our DFT code's match a calculation with all the electrons."}, "notes": ["A Bader charge is not an oxidation state: in a salt it's usually smaller, and in an alloy it also counts how the atoms share the space.", "Our own script averages the atoms' charges, and gives any maximum of the density on a bond between two like atoms of a non-metal or metalloid to those atoms.", "The remaining notes are on the crystal's structure and ground state.", "The gap in r²SCAN is typically 20 to 30% too narrow, by our tests."], "structure": {"cell": {"a": 10.465, "b": 9.728, "c": 5.668, "beta": 104.29}, "sites": [["K", "4e", 0, 0.1836, 0.25], ["Lu", "4e", 0, 0.6063, 0.25], ["Ge", "8f", 0.2163, 0.0876, 0.7858], ["O", "8f", 0.1121, 0.429, 0.1327], ["O", "8f", 0.1518, 0.0151, 0.021], ["O", "8f", 0.1481, 0.2478, 0.7179]], "relaxed_in": "r²SCAN", "starting_structure": "a calculated one from the Open Quantum Materials Database"}, "values": {"mean_charges_e": {"K": 0.85, "Lu": 2.25, "Ge": 2.49, "O": -1.35}, "mean_basin_volumes_Å3": {"K": 17.6, "Lu": 11.9, "Ge": 7.9, "O": 15.7}}, "ground_state": {"method": "r²SCAN", "program": "our DFT code", "energy_above_hull_meV_per_atom": 0, "magnetic_order": "none"}, "run_times": {"this_property": ["Our DFT code, r²SCAN single point with Bader charges (20 atoms, 144 k-points): 22 s on 16 vCPUs (Intel Xeon)."]}}